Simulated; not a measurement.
{"formula": "Mg3TiNi2", "space_group": "Fd-3m", "property": "pair of antisites", "of": {"defect": "Mg and Ti on each other's sites", "charge": 0}, "method": {"name": "r²SCAN supercell, relaxed in a fixed cell", "program": "dft", "known_error": "It wasn't checked against measurement; in our tests larger cells changed it by up to 0.52 eV, and may change it by more where the two atoms aren't neighbours or leave their sites."}, "notes": ["Two nearby atoms of unlike elements, from among Mg, Ni and Ti, were exchanged in a supercell of 96 atoms that repeats every 11.6 Å, and all atoms were relaxed in the fixed cell."], "values": {"energy_to_exchange_two_nearby_atoms_eV": 1.47}, "structure": {"origin_choice": 2, "cell": {"a": 11.562}, "sites": [["Mg", "48f", 0.4325, 0.125, 0.125], ["Ti", "16c", 0, 0, 0], ["Ni", "32e", 0.2043, 0.2043, 0.2043]], "relaxed_in": "r²SCAN", "starting_structure": "a calculated one from the Materials Project"}, "ground_state": {"method": "r²SCAN", "program": "dft", "energy_above_hull_meV_per_atom": 0, "magnetic_order": "none"}, "notes_on_the_results": {"notes": ["The cheapest pair is Mg–Ti (2.94 Å), whose exchange takes 1.47 eV.", "The mean distance to the atoms that were nearest to each site goes from 2.95 to 2.89 Å with Ti on Mg's site (5 Mg, 1 Ti and 4 Ni, which end at 2.69 to 3.02 Å) and from 2.48 to 2.54 Å with Mg on Ti's site (6 Ni).", "The exchanged atoms' moments: Ti +0.6 μB, against +0.0 on its own site. Each is counted in a sphere whose size follows the atom's shortest bond, so part of a change can come from that. It has a moment of 0.85 μB.", "A learned potential (PET-OMat) gave DFT its first guesses, and found no other low minimum by pushing the atoms around this pair, leaving aside any in which it goes back. Also relaxed: Ni–Ti (2.48 Å), 0.33 eV higher; Mg–Ni (2.80 Å), 0.45 eV higher; Mg–Ni (2.94 Å), 0.60 eV higher. That comparison is only on the relaxation's coarser k-points."]}, "run_times": {"this_property": ["The learned potential PET-OMat, relaxations of a supercell with an antisite pair (96 atoms, 4 defect positions): 30 s on 16 vCPUs (Intel Xeon).", "r²SCAN relaxation in a fixed cell, 6 runs (96 atoms, 3×3×3 k-mesh): from 2.4 min (4 steps) to 6.6 min (spin-polarised, 4 steps) on 16 vCPUs (AMD EPYC), summing to 20 min.", "r²SCAN single point, 9 runs: from 11 s (24 atoms, 500 k-points) to 21 min (96 atoms, 5×5×5 k-mesh, spin-polarised) on 16 vCPUs (AMD EPYC), summing to 54 min.", "r²SCAN single point (24 atoms, 108 k-points): 15 s on 4 vCPUs (AMD EPYC).", "Together these used 20 vCPU-hours.", "Its runs, timed or not, include those on the perfect crystal."]}}